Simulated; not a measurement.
{"formula": "MnPuF6·3H2O", "space_group": "Cc", "property": "magnetic ground state among collinear orders", "method": {"name": "r²SCAN+U (U = 1.7 eV on Mn and 1 eV on Pu)", "program": "dft", "known_error": "On oxides and halides with a U in our tests, it told rightly whether a magnet has a net moment or is an antiferromagnet in 158 of 184, missed measured ordered moments by 0.3 μB on average, and gave an order to 10 of 11 that really have none."}, "notes": ["The moments are spins alone, and a site's is that within a sphere whose radius is about 0.4 of its atom's shortest bond.", "The values with spin–orbit coupling rest on a further run, with no atom moved and the spins started along c. All the others leave it out. A small change in an actinide's spin doesn't show that the coupling matters little.", "The moments on plutonium are the spins alone, without the orbital moment, which opposes the spin and is usually as large or larger. The real moments on plutonium, and their order, may be quite different, or they may vanish.", "In our tests on five chlorides and bromides, the gap in r²SCAN with a U was up to 1.5 eV too narrow. We have tested no fluoride, whose gap may be several eV too narrow."], "caution": "Some of these results are doubtful; see the notes after them.", "values": {"magnetic_order": "ferromagnetic", "kind_of_order_is_decided_in_this_method": true, "net_moment_μB_per_formula_unit": 9.0, "magnetisation_T": 0.62, "site_moments_μB": {"Mn": 4.18, "Pu": 3.62}, "with_spin_orbit": {"sizes_of_spin_moments_μB": {"Mn": 4.19, "Pu": 3.46}, "net_spin_moment_μB_per_formula_unit": 8.85}, "without_it_on_the_same_k_points": {"sizes_of_spin_moments_μB": {"Mn": 4.18, "Pu": 3.62}, "net_spin_moment_μB_per_formula_unit": 9.0}, "list_of_orders": [{"order": "parallel spins", "energy_meV_per_magnetic_atom": 0}, {"order": "spins opposed in none of the Pu–Pu pairs at 3.97 Å, 1/6 of the Mn–Pu pairs at 4.03 Å and half at 4.08 Å", "energy_meV_per_magnetic_atom": 2.7}, {"order": "spins opposed in none of the Pu–Pu pairs at 3.97 Å, 1/3 of the Mn–Pu pairs at 4.03 Å and none at 4.08 Å", "energy_meV_per_magnetic_atom": 4.2}, {"order": "spins opposed in all of the Pu–Pu pairs at 3.97 Å, 2/3 of the Mn–Pu pairs at 4.03 Å and none at 4.08 Å", "energy_meV_per_magnetic_atom": 4.2}, {"order": "Mn opposed to Pu (spins opposed in none of the Pu–Pu pairs at 3.97 Å, all of the Mn–Pu pairs at 4.03 Å and all at 4.08 Å)", "energy_meV_per_magnetic_atom": 14.5}]}, "structure": {"cell": {"a": 12.205, "b": 7.008, "c": 7.929, "beta": 92.05}, "sites": [["Mn", "4a", 0, 0.2422, 0], ["Pu", "4a", 0.2491, 0.4858, 0.7469], ["O", "4a", 0.0986, 0.0203, 0.4506], ["O", "4a", 0.2423, 0.1243, 0.7167], ["O", "4a", 0.4295, 0.0237, 0.0815], ["H", "4a", 0.0745, 0.128, 0.3818], ["H", "4a", 0.1438, 0.0749, 0.5436], ["H", "4a", 0.2042, 0.0613, 0.808], ["H", "4a", 0.3113, 0.0578, 0.6961], ["H", "4a", 0.3921, 0.1314, 0.0269], ["H", "4a", 0.4843, 0.0817, 0.1597], ["F", "4a", 0.0812, 0.3473, 0.7959], ["F", "4a", 0.1224, 0.2894, 0.1837], ["F", "4a", 0.1748, 0.3919, 0.4927], ["F", "4a", 0.3076, 0.3436, 0.0047], ["F", "4a", 0.3601, 0.2829, 0.3453], ["F", "4a", 0.4154, 0.3701, 0.7006]], "relaxed_in": "r²SCAN+U (U = 1.7 eV on Mn and 1 eV on Pu)", "starting_structure": "a calculated one from the Open Quantum Materials Database"}, "ground_state": {"method": "r²SCAN+U", "program": "dft", "energy_above_hull_meV_per_atom": 0}, "notes_on_the_results": {"notes": ["By their coarse meshes of k-points, the list's energies can be several meV off.", "The crystal's relaxation began in space group C2/c with 34 atoms in the primitive cell, and didn't keep that symmetry.", "This is the lowest state found from 13 collinear starts. The list's distances and energies, per Mn or Pu atom, are from rougher runs with fewer k-points, on the structure relaxed from parallel spins. With the full k-points, and relaxed only where that promised a gain, the best other state lies 2.9 meV per Mn or Pu atom higher. The list leaves out further states, from +4.9 up.", "The electrons with a U may settle in several states, and this is the lowest that a search found in this cell. The orbitals with a U have less symmetry than the starting structure, and the atoms were free to follow. An order of f orbitals can distort a crystal far more here than it really does."]}}